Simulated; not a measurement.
{"formula": "Hf4Fe3Ru", "space_group": "P4/mmm", "property": "altermagnetism and spin splitting", "method": {"name": "r²SCAN", "program": "dft", "known_error": "Its classing of a given order agreed with a second analysis for all 137 antiferromagnets in our tests, so it is as sure as the calculated order and structure."}, "notes": ["In the calculated order, spins are opposed in all of the Fe1–Fe2 pairs at 3.11 Å and in none of the Fe1–Fe1 pairs at 3.17 Å. An element's sites are numbered as they come in the structure. The real crystal's pattern can be another.", "The values leave out spin–orbit coupling.", "The remaining notes are on the crystal's structure and ground state.", "r²SCAN puts the magnetic metals Cr, Fe and Co too low in energy beside many of their compounds, so one that has been made can seem unstable, most of all where that element is among its competing phases.", "r²SCAN can give a metal moments that are too large, or that the real one lacks, and can choose the wrong order."], "structure": {"cell": {"a": 3.174, "c": 12.56}, "sites": [["Hf", "2g", 0, 0, 0.1232], ["Hf", "2g", 0, 0, 0.3697], ["Fe", "1c", 0.5, 0.5, 0], ["Fe", "2h", 0.5, 0.5, 0.2475], ["Ru", "1d", 0.5, 0.5, 0.5]], "relaxed_in": "r²SCAN", "starting_structure": "a calculated one from the Alexandria database"}, "values": {"is_altermagnet": false, "largest_spin_moment_within_a_sphere_μB": 1.16}, "ground_state": {"method": "r²SCAN", "program": "dft", "energy_above_hull_meV_per_atom": 48, "magnetic_order": "antiferromagnetic"}, "notes_on_the_results": {"notes": ["It isn't an altermagnet, since a translation takes one spin's atoms to the other's, which makes the two spins' bands the same at every k-point. None of the orders that were searched is one."]}}